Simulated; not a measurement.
{"formula": "NiSO4", "space_group": "Cmcm", "property": "band gap and magnetic moments under pressure", "method": {"name": "r²SCAN+U (U = 2.4 eV on Ni), from cells of slightly less and more volume with the shape and atoms relaxed, at 0 K", "program": "dft", "known_error": "In our tests of r²SCAN on nine mostly stiff crystals without moments, the gap's dE/d ln V was on average 1.0 eV from the measured one and its dE/dP 7 meV per GPa, though a soft crystal's error per GPa can be many times that, and those tests say nothing of a magnet's slopes."}, "notes": ["The remaining notes are on the crystal's structure and ground state.", "In our tests on oxides of divalent Mn or Ni, the gap in r²SCAN with a U was mostly too narrow, by up to 1.8 eV.", "r²SCAN+U can choose the wrong magnetic order, or give one to a crystal that really has none."], "structure": {"cell": {"a": 5.17, "b": 7.864, "c": 6.323}, "sites": [["Ni", "4a", 0, 0, 0], ["S", "4c", 0, 0.3516, 0.25], ["O", "8f", 0, 0.2516, 0.0564], ["O", "8g", 0.2352, 0.4649, 0.25]], "relaxed_in": "r²SCAN+U (U = 2.4 eV on Ni)", "starting_structure": "a measured one from the Crystallography Open Database"}, "values": {"gap_slope_with_pressure_meV_per_GPa": 28.8, "gap_slope_with_log_volume_eV": -2.52, "least_direct_gap_slope_with_log_volume_eV": -2.3, "log_moment_slope_with_log_volume": 0.0, "hydrostatic_bulk_modulus_GPa": 87.6}, "ground_state": {"method": "r²SCAN+U", "program": "dft", "energy_above_hull_meV_per_atom": 0, "band_gap_eV": 3.74, "magnetic_order": "antiferromagnetic"}, "notes_on_the_results": {"notes": ["With 2% less and more volume (steps of 0.02 in ln V), and the shape and atoms relaxed, in the same magnetic order, the pressure changes by +1.84 and −1.67 GPa, which is a bulk modulus of 87.6 GPa. Each 1% of volume changes a by 0.09%, b by 0.38% and c by 0.53%.", "The r²SCAN+U gap changes by +49 meV when squeezed and by −52 meV when stretched, so dE/d ln V is −2.52 eV and dE/dP is 28.8 meV per GPa.", "The least direct gap changes by +45 meV when squeezed and by −47 meV when stretched, so its dE/d ln V is −2.30 eV and its dE/dP is 26.2 meV per GPa.", "The integral of the spin density's size, which is 0.33 μB per atom, changes by 0.00% when squeezed and by 0.00% when stretched, so d ln m/d ln V is 0.00."]}, "run_times": {"this_property": ["r²SCAN+U relaxation in a fixed cell, 6 runs (24 atoms, 144 k-points, spin-polarised): from 17 s (1 step) to 32 s (5 steps) on 16 vCPUs (AMD EPYC), summing to 2.4 min.", "r²SCAN+U single point with band energies, 3 runs (24 atoms, 144 k-points, spin-polarised): from 14 s (bands at 49 k-points) to 18 s (bands at 46 k-points) on 16 vCPUs (AMD EPYC), summing to 48 s.", "Together these used 51 vCPU-minutes."]}}